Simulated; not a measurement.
{"property": "XPS core-level shifts at a defect", "host": "α-quartz SiO₂", "formula": "SiO2", "space_group": "P3_221", "defect": "an interstitial Pt", "symbol": "Pt_i(0)", "charge": 0, "series": ["Core-level shifts of the host's atoms around an interstitial guest in α-quartz SiO₂"], "method": "Every value is calculated by DFT, and not measured, in the plane-wave PAW program VASP 6.6.1. The cell has 144 sites, on a lattice from r²SCAN in our DFT code, with one mean-value k-point, a cutoff of 410 eV and the PAW files O, Pt and Si_GW. The start is the lowest state of this charge in an earlier search of many sites, shapes and spins, in r²SCAN and HSE06. Its relaxation is in the meta-GGA r²SCAN, as a closed shell. That state's bonds, charges and core levels are used to choose at most three atoms, within 5.5 Å of the defect. On that structure, r²SCAN, the screened hybrid HSE06 and the GGA PBEsol give each one's binding energy as the difference of two total energies (ΔSCF), without and with a whole core hole. Its electron leaves the cell, the valence electrons relax, and the atoms and the other core electrons are held. The hole has no spin, and there is no spin–orbit coupling. Such an energy holds a constant of the PAW file, so only its shift is given, from a reference in the same supercell. Our own code aligns each cell with the perfect one by its far atoms' core levels, and takes out the potential of a charged defect's images, as Kumagai and Oba's point charges (Phys. Rev. B 89, 195205) in the crystal's calculated static permittivity. Bader charges are from critic2, with the smooth valence density summed in the whole density's basins, so they can differ from all-electron ones. The warm-ups start from neutral atoms' density, which in a charged cell draws a harmless warning from VASP's mixer (BRMIX).", "definitions": "A positive shift is to a higher binding energy. It's that between two peaks of one sample, with one Fermi level, in the limit of few defects. A defect that moves the Fermi level also moves all the peaks together, which isn't counted. A charged defect's own potential is counted, with no screening by free carriers or by a nearby defect of the other sign. The initial-state part is from the Kohn–Sham core level in the ground state, and the screening part is the rest, which is negative where the electrons screen the hole better than at the reference. The final state is the one that an SCF with a closed shell reached, and there are no satellites, widths or intensities. Few atoms lie beside a dilute defect, so a shift doesn't show that its peak could be seen. A small v is a vacancy.", "lab_check": "This method missed its lab check, whose mark was a mean miss of 25%. On 36 shifts of a host's atom with one or two known bonds changed, r²SCAN's mean miss was 0.63 eV, or 56% of the measured shifts' mean size (59% in HSE06 and 52% in PBEsol). Of the 34 that were measured at 0.3 eV or more, it gave 33 the right sign and 1 almost no shift, but it gave the smaller shift of Si–H in silicon the wrong sign. All are lines of O, C, Si, Ge or As, so no metal's line was checked, and none was measured at a lone defect in a bulk crystal. They are of the same bond at a surface, at an interface or in a film, where its strain, screening and charge differ. Our shift was too large in 13 of the 14 where our defect was charged (mostly O–H), and too small in 15 of the 22 where it was neutral. On 6 shifts between two forms of a guest, mostly in heavily doped or implanted samples, r²SCAN's mean miss was 2.55 eV (89%), with every sign right. Most of that miss is from two shifts in SiO₂ between forms of opposite charge, which it made about 2.5 times too large.", "known_error": "In our tests in r²SCAN, a cell about twice as large moved 35 shifts at 16 charged defects by a mean 0.02 eV (1.5% of their mean size) and at most 0.08, and 12 shifts at 6 neutral ones by a mean 0.04 eV (6%) and at most 0.15, at a deep defect in silicon. A cutoff of 600 eV with harder PAW files for the light elements moved 20 shifts by a mean 0.01 eV (0.7%). Like atoms' core levels in the perfect cells differ by up to 0.04 eV, and mostly by under 0.01, so a shift of under 0.1 eV means little. Searching 47 defects again, with three times the random moves, found a state that was over 0.1 eV lower at 5 of their 154 stable charges (3%), all in oxides.", "notes": ["Pt's own line isn't given, as this defect is the reference for Pt's other forms in this crystal.", "In our tests on a few gas molecules, the frozen core of this PAW file for Si made Si 2p shifts about 10% larger than all-electron ΔSCF's in PySCF with bonds to F or Cl, and about 20% with bonds to O."], "lines": [{"line": "O 1s", "atom": "O2", "which": "the O whose bonds the defect changes most, or one of several such, which is on or near a site of its own, 2.0 Å from the nearest part of the defect", "neighbours_in_r²SCAN": "2 Si at 1.64 to 1.80 Å and 1 Pt at 2.01 Å", "Bader_charge_in_r²SCAN_e": -1.44, "against": "the line of O in the perfect crystal", "shift_eV": {"r²SCAN": -0.01, "HSE06": 0.02, "PBEsol": 0.08}, "agreement_between_methods": "The three methods agree that it's within 0.1 eV of zero. They span 0.09 eV.", "parts_in_r²SCAN_eV": {"initial_state": 0.75, "screening": -0.76}, "alignment_and_images_included_in_r²SCAN_eV": 0.14, "reference_sites_in_r²SCAN": [{"neighbours": "2 Si at 1.61 to 1.62 Å", "Bader_charge_e": -1.62}]}, {"line": "Si 2p", "atom": "Si4", "which": "the Si whose bonds the defect changes most, or one of several such, which is on or near a site of its own, 2.3 Å from the nearest part of the defect", "neighbours_in_r²SCAN": "4 O at 1.64 to 1.80 Å and 1 Pt at 2.31 Å", "Bader_charge_in_r²SCAN_e": 3.14, "against": "the line of Si in the perfect crystal", "shift_eV": {"r²SCAN": -0.58, "HSE06": -0.54, "PBEsol": -0.53}, "agreement_between_methods": "The three methods agree on the sign. They span 0.05 eV, or 9% of their mean size.", "parts_in_r²SCAN_eV": {"initial_state": -0.03, "screening": -0.55}, "alignment_and_images_included_in_r²SCAN_eV": 0.14, "reference_sites_in_r²SCAN": [{"neighbours": "4 O at 1.61 to 1.62 Å", "Bader_charge_e": 3.23}]}, {"line": "O 1s", "atom": "O3", "which": "of the O at and around the defect, the one with the largest initial-state shift, which is on or near a site of its own, 2.1 Å from the nearest part of the defect", "neighbours_in_r²SCAN": "2 Si at 1.67 to 1.68 Å and 1 Pt at 2.07 Å", "Bader_charge_in_r²SCAN_e": -1.53, "against": "the line of O in the perfect crystal", "shift_eV": {"r²SCAN": 1.11, "HSE06": 1.14, "PBEsol": 1.14}, "agreement_between_methods": "The three methods agree on the sign. They span 0.03 eV, or 3% of their mean size.", "parts_in_r²SCAN_eV": {"initial_state": 1.61, "screening": -0.5}, "alignment_and_images_included_in_r²SCAN_eV": 0.14, "reference_sites_in_r²SCAN": [{"neighbours": "2 Si at 1.61 to 1.62 Å", "Bader_charge_e": -1.62}]}], "structure_in_r²SCAN": {"shape": "One Pt lies between the sites, with 2 O at 2.01 to 2.07 Å and 1 Si at 2.31 Å.", "largest_force_eV_per_Å": 0.03, "triplet_above_the_closed_shell_at_this_structure_and_k_point_eV": 3.54, "nearest_and_most_shifted_atoms": {"columns": "atom, x, y and z (Å from the defect's middle), Bader charge (e), and initial-state shift (eV; O 1s and Si 2p) from its own site in the perfect crystal, or for one of the defect's own atoms from its reference", "rows": ["Pt1 0.000 0.000 0.000 -0.17 –", "O2 1.715 -1.041 0.007 -1.44 +0.75", "O3 -1.705 1.150 -0.197 -1.53 +1.61", "Si4 2.126 0.556 0.724 +3.14 -0.03", "Si5 1.294 -2.070 -1.201 +3.22 +0.09", "O6 0.331 -1.562 -2.412 -1.62 +0.05", "O7 1.619 1.976 1.394 -1.61 -0.58", "O8 -2.095 -0.209 2.085 -1.62 +0.31", "O9 0.114 2.446 -1.683 -1.62 +0.18", "Si10 -2.843 0.488 0.841 +3.23 +0.57", "Si11 -1.288 2.595 -0.934 +3.23 +0.53", "O12 -1.250 -2.643 1.355 -1.62 +0.16", "Si13 -1.378 -1.586 2.581 +3.23 +0.20", "O14 3.139 1.071 -0.454 -1.60 -0.40", "O15 -2.217 -1.983 -1.696 -1.62 +0.22", "O16 0.614 -3.346 -0.494 -1.61 +0.04", "O17 2.992 -0.093 1.954 -1.61 -0.38", "O18 -3.685 -0.575 -0.002 -1.62 +0.32"]}, "primitive_cell_Å": ["4.9192 0.0000 0.0000", "-2.4596 4.2602 0.0000", "0.0000 0.0000 5.4160"], "supercell_matrix": [[-2, 1, 0], [-2, -3, 0], [2, 1, 2]], "nearest_image_Å": 13}, "run_times": ["r²SCAN relaxation in VASP, with core levels and a triplet's single point (145 atoms): 688 s on 16 vCPUs (AMD EPYC).", "r²SCAN relaxation of the perfect cell in VASP, with core levels and Bader charges (144 atoms): 271 s on 16 vCPUs (Intel Xeon).", "r²SCAN single point in VASP, and its Bader charges in critic2, 2 runs (144 to 145 atoms): 191 to 222 s each on 16 vCPUs (AMD EPYC).", "r²SCAN single points without a core hole and with each, in VASP, from a semilocal warm-up, 3 runs (144 to 145 atoms): 248 to 587 s each on 16 vCPUs (AMD EPYC, Intel Xeon).", "HSE06 single point without a core hole, in VASP, from a semilocal warm-up, 2 runs (144 to 145 atoms): 586 to 608 s each on 16 vCPUs (AMD EPYC).", "HSE06 single point with a core hole, in VASP, from a semilocal warm-up, 5 runs (144 to 145 atoms): 674 to 1,044 s each on 16 vCPUs (AMD EPYC, Intel Xeon).", "PBEsol single points without a core hole and with each, in VASP, from a semilocal warm-up, 3 runs (144 to 145 atoms): 152 to 341 s each on 16 vCPUs (AMD EPYC).", "PBEsol single point without a core hole, in VASP, from a semilocal warm-up (144 atoms): 74 s on 16 vCPUs (Intel Xeon)."]}